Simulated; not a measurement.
{"formula": "Y2Si(PO4)2(P2O7)", "space_group": "P2_12_12", "property": "orbital make-up of the electronic states", "method": {"name": "r²SCAN, with Löwdin's projections of the states", "program": "our DFT code", "known_error": "In our tests on 61 crystals, our DFT code and VASP agreed within 0.05 eV on a centre and 1 point on a share nine times in ten, but another choice of orbitals often changes a share by 10 to 60% of itself, and typically moves a centre by 0.1 eV, or by 0.3 for an early metal's d and 0.7 for a metal's p."}, "notes": ["Our DFT code projects the states on free atoms' orbitals, made orthogonal by Löwdin's method, and our own script averages over energy, so counts and shares are approximate.", "A shell's centre is the mean energy of the middle 80% of its filled states, over all its element's atoms, and its marks are the means around their 10% and 90% points. Its count includes its share of the bonds, so a formally empty shell has one too.", "What a shell has below the lowest energy that is counted, as in the 2s bands of N, O and F, is left out, so its count can be short.", "Energies are from the valence-band top, and states are counted down to −12 eV. A shell may have gaps between its marks, so its centre is a mean and needn't be a level. Weight in a distant band can pull a mark far out, and the centre too.", "The shares of the highest filled and the lowest empty state are means over any states that are degenerate with them. Those within 0.3 eV can differ, since a flatter band nearby can outweigh that state.", "The d shell of Y is wide enough to take in part of the neighbours' states, so its weight in the filled states can be too high.", "The remaining notes are on the crystal's structure and ground state.", "A crystal with this formula and space group has been made, but this one began from another, predicted structure, and needn't have the same arrangement of atoms.", "The gap in r²SCAN is typically 20 to 30% too narrow, by our tests."], "caution": "Some of these results are doubtful; see the notes after them.", "values": {"filled_shells": {"Y 4d": {"electrons_per_atom": 1.1, "centre_eV": -3.17, "lower_mark_eV": -5.8, "upper_mark_eV": -0.9}, "Si 3p": {"electrons_per_atom": 0.9, "centre_eV": -6.12, "lower_mark_eV": -8.7, "upper_mark_eV": -3.0}, "P 3p": {"electrons_per_atom": 1.1, "centre_eV": -5.13, "lower_mark_eV": -8.9, "upper_mark_eV": -2.1}, "O 2p": {"electrons_per_atom": 5.0, "centre_eV": -2.73, "lower_mark_eV": -6.7, "upper_mark_eV": -0.4}}, "shares_within_0.3_eV_of_the_valence_band_top_percent": {"O 2p": 97, "Y 4d": 1, "P 3p": 1, "the rest": 1}, "shares_within_0.3_eV_of_the_conduction_band_bottom_percent": {"O 2p": 3, "Y 4d": 3, "P 3p": 1, "Si 3p": 1, "the rest": 92}, "shares_of_the_highest_filled_state_percent": {"O 2p": 98, "the rest": 1}, "shares_of_the_lowest_empty_state_percent": {"O 2p": 2, "Y 4d": 2, "P 3p": 1, "the rest": 95}}, "structure": {"cell": {"a": 7.007, "b": 16.355, "c": 5.46}, "sites": [["Y", "4c", 0.0938, 0.2837, 0.1324], ["Si", "2a", 0, 0, 0.5374], ["P", "4c", 0.088, 0.1692, 0.686], ["P", "4c", 0.1349, 0.4273, 0.6508], ["O", "2b", 0, 0.5, 0.5705], ["O", "4c", 0.0773, 0.7922, 0.8308], ["O", "4c", 0.0718, 0.0726, 0.7177], ["O", "4c", 0.0931, 0.3982, 0.9035], ["O", "4c", 0.087, 0.1856, 0.4152], ["O", "4c", 0.1225, 0.3655, 0.4514], ["O", "4c", 0.1645, 0.97, 0.3504], ["O", "4c", 0.2354, 0.6986, 0.1749]], "relaxed_in": "r²SCAN", "starting_structure": "a calculated one from the Open Quantum Materials Database"}, "ground_state": {"method": "r²SCAN", "program": "our DFT code", "energy_above_hull_meV_per_atom": 11, "magnetic_order": "none"}, "notes_on_the_results": {"notes": ["The rest of the states lies in shells that aren't named, such as most elements' outer s, or in no orbital, as between the atoms. At the conduction-band bottom it is so large that the named shells are a poor description. Most metals' empty p shells aren't projected on, so their neighbours' counts and shares take in part of that weight."]}, "run_times": {"this_property": ["Our DFT code, r²SCAN single point with density of states (44 atoms, 60 k-points, 320-point k-mesh for the density of states): 2.3 min on 16 vCPUs (AMD EPYC)."]}}